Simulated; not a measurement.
{"formula": "CsAgBr2", "space_group": "Cmcm", "property": "Seebeck coefficient against doping and temperature", "of": {"carriers": "holes"}, "method": {"name": "Boltzmann equation at a constant relaxation time, on r²SCAN's bands with spin–orbit coupling and without rVV10", "program": "The DFT code and BoltzTraP2 26.3.1", "known_error": "In our only tests with gaps over 1 eV in r²SCAN, on three oxides and TiCoSb, whose gaps reach 2.2 eV, it fell short of all 14 measured coefficients, typically by a third. Our checks add no k-points between the lines that a note describes, so a value can occasionally be off by several times what they show, above all where many bands cross near an edge, as in a supercell."}, "notes": ["Each mass is that of one parabolic band with as many holes and the same conductivity or Seebeck coefficient.", "While one sign of carrier conducts, the coefficient depends on how the relaxation time changes with energy, and not on its length. The second set of values has scattering in proportion to the density of states, which in doped crystals missed measurements by more, nearly always falling short, and sometimes had the wrong sign.", "The highest power factor is sought among the dopings of 10¹⁷ to 10²¹ per cm³ that give the coefficient the carriers' own sign, and leave the Fermi level within 0.5 eV of the gap.", "Doping only moves the Fermi level in the static crystal's bands, which is crude at 10²¹ per cm³. Phonon drag and polarons are left out, and whether the crystal can be so doped or so heated isn't calculated.", "The remaining notes are on the crystal's structure and ground state.", "r²SCAN+rVV10 puts Cu's and Ag's filled d levels too high, so such a compound's gap is typically 1 to 2 eV too narrow, and can close."], "caution": "Some of these results are doubtful; see the notes after them.", "values": {"net_doping_per_cm3": [1e+18, 1e+19, 1e+20, 1e+21], "seebeck_coefficient_microvolt_per_K": {"300 K": [664, 466, 267, 79], "600 K": [722, 523, 325, 130], "900 K": [754, 556, 357, 159]}, "seebeck_coefficient_with_scattering_by_density_of_states_microvolt_per_K": {"300 K": [654, 456, 259, 73], "600 K": [713, 515, 316, 121], "900 K": [744, 545, 347, 148]}, "seebeck_coefficient_by_axis_microvolt_per_K": {"a": {"300 K": [664, 466, 268, 80], "600 K": [722, 523, 325, 127], "900 K": [751, 553, 354, 154]}, "b": {"300 K": [630, 432, 236, 59], "600 K": [695, 497, 299, 110], "900 K": [741, 543, 345, 159]}, "c": {"300 K": [665, 466, 267, 79], "600 K": [722, 524, 325, 130], "900 K": [754, 556, 358, 160]}}, "conductivity_over_relaxation_time_1e18_per_ohm_m_s": {"300 K": [0.023, 0.23, 2.3, 23], "600 K": [0.023, 0.23, 2.3, 22], "900 K": [0.022, 0.22, 2.2, 21]}, "conductivity_over_relaxation_time_by_axis_1e18_per_ohm_m_s": {"a": {"300 K": [0.0086, 0.086, 0.86, 8.7], "600 K": [0.0085, 0.085, 0.85, 8.3], "900 K": [0.0081, 0.081, 0.81, 7.8]}, "b": {"300 K": [0.0013, 0.012, 0.12, 0.87], "600 K": [0.00096, 0.0096, 0.094, 0.78], "900 K": [0.00084, 0.0084, 0.082, 0.73]}, "c": {"300 K": [0.06, 0.6, 6.1, 59], "600 K": [0.059, 0.59, 5.9, 58], "900 K": [0.057, 0.57, 5.7, 55]}}, "fermi_level_below_the_valence_band_top_eV": {"300 K": [-0.14, -0.08, -0.01, 0.09], "600 K": [-0.32, -0.2, -0.08, 0.08], "900 K": [-0.52, -0.34, -0.16, 0.06]}, "conductivity_mass_in_electron_masses": {"300 K": [1.2, 1.2, 1.2, 1.2], "600 K": [1.2, 1.2, 1.2, 1.3], "900 K": [1.3, 1.3, 1.3, 1.3]}, "seebeck_mass_in_electron_masses": {"300 K": [3.7, 3.7, 3.6, 2.7], "600 K": [2.9, 2.9, 2.9, 2.5], "900 K": [2.5, 2.5, 2.5, 2.2]}, "highest_power_factor_over_relaxation_time_1e10_W_per_m_K2_s": {"300 K": 21, "600 K": 40, "900 K": 54}, "doping_at_that_power_factor_per_cm3": {"300 K": 3e+20, "600 K": 6e+20, "900 K": 8e+20}, "seebeck_coefficient_at_that_power_factor_microvolt_per_K": {"300 K": 171, "600 K": 170, "900 K": 178}, "gap_of_these_bands_eV": 2.56}, "structure": {"cell": {"a": 4.55, "b": 19.897, "c": 5.836}, "sites": [["Cs", "4c", 0, 0.0842, 0.25], ["Ag", "4c", 0, 0.2999, 0.25], ["Br", "4c", 0, 0.4324, 0.25], ["Br", "4c", 0, 0.7239, 0.25]], "relaxed_in": "r²SCAN+rVV10", "starting_structure": "a measured one from the Crystallography Open Database"}, "ground_state": {"method": "r²SCAN+rVV10", "program": "dft", "energy_above_hull_meV_per_atom": 0, "magnetic_order": "none"}, "notes_on_the_results": {"notes": ["The bands have a gap of 2.56 eV, against a gap of 2.59 eV without spin–orbit coupling.", "Within 0.3 eV of their top, the valence bands have maxima at the zone-boundary point k = (0.5, 0.5, 0.5) (one valley, shared by 2 bands). Here k is in the reciprocal axes of the conventional cell. Valleys with a barrier of under 15 meV between them count as one. Where two bands cross, the interpolation can make the crossing look like a valley.", "The sums count the calculated bands' states within 1.2 eV of the band edges, with BoltzTraP2's limit on the Fermi function's argument (fd._FD_XMAX) set to 60. For the second set, our script finds the mean squared velocity at each energy in bins of 0.005 meV, on up to eight randomly shifted k-meshes.", "BoltzTraP2 interpolated the bands from 510 k-points that symmetry leaves distinct, and misses further points near the edges by about 1 meV. The crystal's lattice planes lie up to 9.9 Å apart, so each k-point near a band edge was put on a line of 12 across the zone, at right angles to those planes. As a check, the sums were repeated with lines of half as many, and with a Fourier series that is smoother from one line to the next, each time with other random shifts. That changes the given tables of Seebeck coefficients and conductivities by 2% or less, with a coefficient's size taken as at least 86 μV/K and at most 500.", "The values without an axis are for grains of all orientations side by side. It can conduct under 5% as well along b as it does at best, so the coefficient there is of little use."]}, "run_times": {"this_property": ["r²SCAN single point, 2 runs (8 atoms): 8 s (36 k-points) and 9 s (189 k-points) on 4 vCPUs (AMD EPYC).", "r²SCAN single point with band energies, 2 runs (8 atoms, 36 k-points): 9 s (bands at 11 k-points) and 15 s (bands at 73 k-points) on 4 vCPUs (AMD EPYC).", "r²SCAN+SOC single point with band energies, 3 runs (8 atoms, 36 k-points): from 10 s (bands at 40 k-points) to 30 s (bands at 140 k-points) on 16 vCPUs, summing to 60 s.", "r²SCAN+SOC single point with band energies (8 atoms, 36 k-points, bands at 234 k-points): 68 s on 16 vCPUs (Intel Xeon).", "BoltzTraP2, band interpolation and Boltzmann transport, 3 runs (8 atoms, 8 bands): from 10 s to 15 s (both of those: 510 irreducible k-points) on 4 vCPUs (AMD EPYC), summing to 37 s.", "BoltzTraP2, band interpolation and search for valleys (8 atoms, 8 bands, 282 irreducible k-points): 3 s on 4 vCPUs (AMD EPYC).", "Together these used 40 vCPU-minutes."]}}